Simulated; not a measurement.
{"property": "XPS core-level shifts at a defect", "host": "bixbyite In₂O₃", "formula": "In2O3", "space_group": "Ia-3", "defect": "Ga on a site of In next to Zn on a site of In", "symbol": "Ga_In–Zn_In(-1)", "charge": -1, "series": ["Core-level shifts of Ga in bixbyite In₂O₃", "Core-level shifts of Zn in bixbyite In₂O₃", "Core-level shifts of the host's atoms around a guest on a site of In next to Zn on a site of In in bixbyite In₂O₃"], "method": "Every value is calculated by DFT, and not measured, in the plane-wave PAW program VASP 6.6.1. The cell has 160 sites, on a lattice from r²SCAN in our DFT code, with one mean-value k-point, a cutoff of 410 eV, a finer grid for the density than usual and the PAW files Ga_d_GW, In_d, O and Zn. The start is the lowest state of this charge in an earlier search of many sites, shapes and spins, in r²SCAN and HSE06. Its relaxation is in the meta-GGA r²SCAN, as a closed shell. That state's bonds, charges and core levels are used to choose at most three atoms, within 5.5 Å of the defect. On that structure, r²SCAN, the screened hybrid HSE06 and the GGA PBEsol give each one's binding energy as the difference of two total energies (ΔSCF), without and with a whole core hole. Its electron leaves the cell, the valence electrons relax, and the atoms and the other core electrons are held. The hole has no spin, and there is no spin–orbit coupling. Such an energy holds a constant of the PAW file, so only its shift is given, from a reference in the same supercell. Our own code aligns each cell with the perfect one by its far atoms' core levels, and takes out the potential of a charged defect's images, as Kumagai and Oba's point charges (Phys. Rev. B 89, 195205) in the crystal's calculated static permittivity. Bader charges are from critic2, with the smooth valence density summed in the whole density's basins, so they can differ from all-electron ones. The warm-ups start from neutral atoms' density, which in a charged cell draws a harmless warning from VASP's mixer (BRMIX).", "definitions": "A positive shift is to a higher binding energy. It's that between two peaks of one sample, with one Fermi level, in the limit of few defects. A defect that moves the Fermi level also moves all the peaks together, which isn't counted. A charged defect's own potential is counted, with no screening by free carriers or by a nearby defect of the other sign. The initial-state part is from the Kohn–Sham core level in the ground state, and the screening part is the rest, which is negative where the electrons screen the hole better than at the reference. The final state is the one that an SCF with a closed shell reached, and there are no satellites, widths or intensities. Few atoms lie beside a dilute defect, so a shift doesn't show that its peak could be seen. A small v is a vacancy.", "lab_check": "This method missed its lab check, whose mark was a mean miss of 25%. On 36 shifts of a host's atom with one or two known bonds changed, r²SCAN's mean miss was 0.63 eV, or 56% of the measured shifts' mean size (59% in HSE06 and 52% in PBEsol). Of the 34 that were measured at 0.3 eV or more, it gave 33 the right sign and 1 almost no shift, but it gave the smaller shift of Si–H in silicon the wrong sign. All are lines of O, C, Si, Ge or As, so no metal's line was checked, and none was measured at a lone defect in a bulk crystal. They are of the same bond at a surface, at an interface or in a film, where its strain, screening and charge differ. Our shift was too large in 13 of the 14 where our defect was charged (mostly O–H), and too small in 15 of the 22 where it was neutral. On 6 shifts between two forms of a guest, mostly in heavily doped or implanted samples, r²SCAN's mean miss was 2.55 eV (89%), with every sign right. Most of that miss is from two shifts in SiO₂ between forms of opposite charge, which it made about 2.5 times too large.", "known_error": "In our tests in r²SCAN, a cell about twice as large moved 35 shifts at 16 charged defects by a mean 0.02 eV (1.5% of their mean size) and at most 0.08, and 12 shifts at 6 neutral ones by a mean 0.04 eV (6%) and at most 0.15, at a deep defect in silicon. A cutoff of 600 eV with harder PAW files for the light elements moved 20 shifts by a mean 0.01 eV (0.7%). Like atoms' core levels in the perfect cells differ by up to 0.04 eV, and mostly by under 0.01, so a shift of under 0.1 eV means little. Searching 61 defects again, with three times the random moves, found a lower state at 7 of their 183 stable charges (4%).", "lines": [{"line": "Ga 2p", "atom": "Ga1", "which": "the defect's own Ga", "neighbours_in_r²SCAN": "6 O at 1.99 to 2.10 Å", "Bader_charge_in_r²SCAN_e": 1.96, "against": "the line of Ga_In(0) in the same crystal", "shift_eV": {"r²SCAN": -0.49, "HSE06": -0.5, "PBEsol": -0.46}, "agreement_between_methods": "The three methods agree on the sign. They span 0.04 eV, or 8% of their mean size.", "parts_in_r²SCAN_eV": {"initial_state": -0.48, "screening": -0.01}, "alignment_and_images_included_in_r²SCAN_eV": -0.38, "reference_sites_in_r²SCAN": [{"neighbours": "6 O at 2.05 Å", "Bader_charge_e": 1.96}]}, {"line": "Zn 2p", "atom": "Zn2", "which": "the defect's own Zn", "neighbours_in_r²SCAN": "6 O at 2.07 to 2.30 Å", "Bader_charge_in_r²SCAN_e": 1.35, "against": "the line of Zn_In(-1) in the same crystal", "shift_eV": {"r²SCAN": 0.11, "HSE06": 0.13, "PBEsol": 0.1}, "agreement_between_methods": "The three methods don't settle the sign, as at least one is within 0.1 eV of zero. They span 0.03 eV, or 26% of their mean size.", "parts_in_r²SCAN_eV": {"initial_state": 0.12, "screening": -0.01}, "alignment_and_images_included_in_r²SCAN_eV": -0.06, "reference_sites_in_r²SCAN": [{"neighbours": "6 O at 2.16 to 2.17 Å", "Bader_charge_e": 1.36}]}, {"line": "O 1s", "atom": "O3", "which": "the O whose bonds the defect changes most, or one of several such, which is on or near a site of its own, 2.0 Å from the nearest part of the defect", "neighbours_in_r²SCAN": "1 Ga at 1.99 Å, 2 In at 2.12 to 2.19 Å and 1 Zn at 2.30 Å", "Bader_charge_in_r²SCAN_e": -1.28, "against": "the line of O in the perfect crystal", "shift_eV": {"r²SCAN": -0.76, "HSE06": -0.79, "PBEsol": -0.7}, "agreement_between_methods": "The three methods agree on the sign. They span 0.09 eV, or 12% of their mean size.", "parts_in_r²SCAN_eV": {"initial_state": -0.76, "screening": 0.0}, "alignment_and_images_included_in_r²SCAN_eV": -0.45, "reference_sites_in_r²SCAN": [{"neighbours": "4 In at 2.13 to 2.23 Å", "Bader_charge_e": -1.29}]}], "structure_in_r²SCAN": {"shape": "One Ga lies on a 6-fold site of In, with 6 O at 1.99 to 2.10 Å. One Zn lies on a 6-fold site of In, with 6 O at 2.07 to 2.30 Å. Those two atoms are 3.30 Å apart. The site of In that holds Ga is of kind 1 of 2, which has 6 O at 2.18 Å in the perfect crystal. The site of In that holds Zn is of kind 2 of 2, which has 6 O at 2.13 to 2.23 Å in the perfect crystal.", "largest_force_eV_per_Å": 0.02, "nearest_and_most_shifted_atoms": {"columns": "atom, x, y and z (Å from the defect's middle), Bader charge (e), and initial-state shift (eV; Ga 2p, In 3d, O 1s and Zn 2p) from its own site in the perfect crystal, or for one of the defect's own atoms from its reference", "rows": ["Ga1 -1.078 0.001 1.248 +1.96 -0.48", "Zn2 1.079 -0.001 -1.247 +1.35 +0.12", "O3 0.208 1.287 0.442 -1.28 -0.76", "O4 -0.259 -1.325 0.002 -1.29 -0.72", "O5 -2.420 0.855 -0.049 -1.29 -0.42", "O6 0.175 -0.867 2.634 -1.29 -0.42", "O7 2.575 -0.944 -0.173 -1.28 -0.56", "O8 -1.986 1.331 2.580 -1.29 -0.39", "O9 -2.452 -1.296 2.153 -1.29 -0.39", "O10 2.611 0.945 -2.349 -1.28 -0.65", "O11 -0.130 1.393 -2.413 -1.28 -0.59", "O12 0.314 -1.354 -2.790 -1.28 -0.61", "In13 1.368 -2.124 1.214 +1.93 -0.41", "In14 -1.102 2.452 -0.875 +1.93 -0.42", "In15 -1.082 -0.013 -3.753 +1.94 -0.39", "In16 1.418 2.157 -3.740 +1.93 -0.39"]}, "references": {"Ga_In(0)": "One Ga lies on a 6-fold site of In, with 6 O at 2.05 Å. The site of In that holds Ga is of kind 1 of 2, which has 6 O at 2.18 Å in the perfect crystal.", "Zn_In(-1)": "One Zn lies on a 6-fold site of In, with 6 O at 2.16 to 2.17 Å. The site of In that holds Zn is of kind 1 of 2, which has 6 O at 2.18 Å in the perfect crystal."}, "primitive_cell_Å": ["5.0785 5.0785 5.0785", "5.0785 -5.0785 -5.0785", "-5.0785 5.0785 -5.0785"], "supercell_matrix": [[-1, 1, 0], [-1, -1, -2], [-1, -2, -1]], "nearest_image_Å": 14.4}, "run_times": ["r²SCAN relaxation in VASP, with core levels and a triplet's single point, 3 runs (160 atoms): 1,009 to 1,848 s each on 16 vCPUs (AMD EPYC, Intel Xeon).", "r²SCAN relaxation of the perfect cell in VASP, with core levels (160 atoms): 517 s on 16 vCPUs (AMD EPYC).", "r²SCAN single point in VASP, and its Bader charges in critic2, 4 runs (160 atoms): 512 to 1,088 s each on 16 vCPUs (AMD EPYC, Intel Xeon).", "r²SCAN single points without a core hole and with each, in VASP, from a semilocal warm-up, 4 runs (160 atoms): 1,145 to 2,647 s each on 16 vCPUs (AMD EPYC, Intel Xeon).", "HSE06 single point without a core hole, in VASP, from a semilocal warm-up, 4 runs (160 atoms): 1,789 to 2,300 s each on 16 vCPUs (AMD EPYC).", "HSE06 single point with a core hole, in VASP, from a semilocal warm-up, 6 runs (160 atoms): 1,771 to 4,905 s each on 16 vCPUs (AMD EPYC, Intel Xeon).", "PBEsol single points without a core hole and with each, in VASP, from a semilocal warm-up, 4 runs (160 atoms): 456 to 1,171 s each on 16 vCPUs (AMD EPYC, Intel Xeon).", "PBEsol single point without a core hole, in VASP, from a semilocal warm-up (160 atoms): 293 s on 16 vCPUs (Intel Xeon)."]}